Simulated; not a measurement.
{"formula": "CaCrO(AsO4)", "space_group": "P2_12_12_1", "property": "effective masses", "method": {"name": "r²SCAN+U without spin–orbit coupling or phonons, as the bare bands' conductivity masses, averaged over each edge's carriers at 300 K", "program": "The DFT code and BoltzTraP2 26.3.1"}, "notes": ["A carrier's mass is the harmonic mean over directions.", "The distance to the next band is the least at one k-point, among the states within 0.1 eV of the edge.", "The moments are held in their order, which a real crystal may have lost at 300 K. Another order, even of nearly the same energy, can halve or double a heavy mass.", "Values are capped at 50 mₑ. A heavier mass is only rough, and the interpolation's noise can make it far too light.", "These masses can depend strongly on the U, and with the same U two codes differed by a quarter in one of our tests. Real carriers in such a crystal may hop as small polarons, which are left out.", "The remaining notes are on the crystal's structure and ground state.", "In our tests on oxides, the gap in r²SCAN with a U missed measured ones by 0.5 eV on average, and was about as often too wide as too narrow.", "r²SCAN+U can choose the wrong magnetic order, or give one to a crystal that really has none."], "caution": "Some of these results are doubtful; see the notes after them.", "values": {"electron_mass_mₑ": 3.5, "electron_masses_by_direction_mₑ": {"along c": 2.5, "along b": 2.7, "along a": 9.3}, "electron_density_of_states_mass_mₑ": 2.7, "effective_density_of_conduction_states_at_300_K_per_cm3": 1.1e+20, "distance_to_the_next_conduction_band_of_its_spin_eV": 0.2, "hole_mass_mₑ": "over 50", "hole_masses_by_direction_mₑ": {"along b": "over 50", "along c": "over 50", "along a": "over 50"}, "hole_density_of_states_mass_mₑ": 22, "effective_density_of_valence_states_at_300_K_per_cm3": 2.6e+21, "distance_to_the_next_valence_band_of_its_spin_eV": 0.0}, "structure": {"cell": {"a": 5.898, "b": 7.33, "c": 8.861}, "sites": [["Ca", "4a", 0.0201, 0.2214, 0.164], ["Cr", "4a", 0.2473, 0.2543, 0.5039], ["As", "4a", 0.0151, 0.5723, 0.7174], ["O", "4a", 0.0032, 0.1241, 0.4058], ["O", "4a", 0.0066, 0.8833, 0.8956], ["O", "4a", 0.0752, 0.7384, 0.5936], ["O", "4a", 0.2387, 0.0946, 0.6943], ["O", "4a", 0.2473, 0.5594, 0.8307]], "relaxed_in": "r²SCAN+U (U = 1 eV on Cr)", "starting_structure": "a calculated one from the Materials Project"}, "ground_state": {"method": "r²SCAN+U", "program": "dft", "energy_above_hull_meV_per_atom": 68, "magnetic_order": "antiferromagnetic"}, "notes_on_the_results": {"notes": ["Holes: 120 mₑ along b, 580 along c and 2800 along a, with a harmonic mean of 290. Their density-of-states mass, with all bands and valleys, is 22.3 mₑ. At the edge's own wavevector, the next band of its spin lies 0.04 eV lower. Among the states within 0.1 eV of the edge, that vertical distance falls to zero.", "The gap of these bands, 2.09 eV, is well under HSE06's, 3.64, but HSE06 can overstate the gaps of such compounds, so either may be the nearer.", "The magnetic cell is twice as large as the crystal's primitive cell. That folds the bands, so the next band can be the same one, brought from another wavevector.", "The remaining notes are on the crystal's structure and ground state.", "The crystal's relaxation moved far from the starting structure.", "In its magnetic order, a distortion shifts atoms by up to 0.02 Å, which is averaged out in the structure that is given."], "on_the_method": {"known_error": "We have no test on magnets or on bands as narrow as its electrons' and holes', whose masses depend strongly on the functional and the U, and whose real carriers often hop as small polarons."}}, "run_times": {"this_property": ["r²SCAN+U single point with band energies, 7 runs (64 atoms, 64 k-points, spin-polarised): from 4.0 min (bands at 26 k-points) to 19 min (bands at 160 k-points) on 16 vCPUs, summing to 60 min.", "BoltzTraP2, band interpolation and Boltzmann transport (64 atoms, 12 bands, 277 irreducible k-points): 6 s on 4 vCPUs (Intel Xeon).", "Together these used 16 vCPU-hours."]}}